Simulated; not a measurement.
{"formula": "Rb2S2", "space_group": "P-62m", "property": "electronic permittivity and Born charges", "method": {"name": "HSE06 perturbation theory, with the ions held, on the structure from r²SCAN+rVV10", "program": "dft", "known_error": "In our tests of HSE06 on 19 crystals without moments, the electronic permittivity was typically 2% from the measured one, and at worst 35% too low."}, "notes": ["The indices and the reflectance, at normal incidence, hold well below the gap and above the vibrations, and the polarisability is by Clausius and Mossotti's relation. A single permittivity is a mean over directions, and the single index and the reflectance follow from the mean electronic permittivity. The principal indices are listed lowest first, and the birefringence is their spread.", "Tensors have x along a and y in the plane of a and b, and a Born tensor is that of the atom at its site's listed position, with a row for each direction of the field. An element's sites are numbered in the structure's order.", "The structure's stability wasn't tested in HSE06.", "The remaining notes are on the crystal's structure and ground state.", "The gap in r²SCAN+rVV10 is typically 20 to 30% too narrow, by our tests."], "structure": {"cell": {"a": 8.855, "c": 5.981}, "sites": [["Rb", "3f", 0.3054, 0, 0], ["Rb", "3g", 0.6408, 0, 0.5], ["S", "2e", 0, 0, 0.3228], ["S", "4h", "1/3", "2/3", 0.1786]], "relaxed_in": "r²SCAN+rVV10", "starting_structure": "a calculated one from the Materials Project"}, "values": {"electronic_permittivity": 2.92, "refractive_index": 1.71, "principal_refractive_indices": [1.653, 1.653, 1.816], "birefringence": 0.163, "reflectance_below_the_gap": 0.068, "electronic_polarisability_Å3_per_formula_unit": 12.6, "electronic_permittivity_tensor": [[2.73, 0, 0], [0, 2.73, 0], [0, 0, 3.3]], "born_charges_e": [{"site": "Rb1", "mean": 1.09, "tensor": [[1.15, 0, 0], [0, 1.17, 0], [0, 0, 0.95]]}, {"site": "Rb2", "mean": 1.16, "tensor": [[1.17, 0, 0], [0, 1.13, 0], [0, 0, 1.17]]}, {"site": "S1", "mean": -1.12, "tensor": [[-1.15, 0, 0], [0, -1.15, 0], [0, 0, -1.05]]}, {"site": "S2", "mean": -1.13, "tensor": [[-1.16, 0, 0], [0, -1.16, 0], [0, 0, -1.07]]}]}, "ground_state": {"method": "r²SCAN+rVV10", "program": "dft", "energy_above_hull_meV_per_atom": 0, "magnetic_order": "none"}, "run_times": {"this_property": ["HSE06 single point (12 atoms, 12 k-points): 9 s on 16 vCPUs (AMD EPYC).", "HSE06 DFPT permittivity and Born charges with their ground state (12 atoms, 12 k-points, further k-points of its own for the field's response): 80 s on 16 vCPUs (AMD EPYC).", "Together these used 24 vCPU-minutes."]}}